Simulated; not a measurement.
{"formula": "Sc3MnAl3Ge2", "space_group": "P-62m", "property": "magnetocrystalline anisotropy and orbital moments", "method": {"name": "r²SCAN with spin–orbit coupling, in the projected form, by second variation, summed by tetrahedra", "program": "dft", "known_error": "On 20 ferromagnetic metals in our tests, given their measured structures and orders, it had the measured easy direction for 16 and the anisotropy constant within a factor of two for 10, but another order can reverse its sign. r²SCAN has no unique form for spins that can tilt. On 60 random magnets with small cells, in the DFT code but with smearing, older PAW data and coarser k-meshes, the spin–orbit part in its multicollinear form, which we trust less, differed from the projected form's by a median of 21%, and had the other sign for 6. In the projected form, second variation came within 10% of self-consistent runs for 56 of the 58 of those that had both."}, "notes": ["The anisotropy is for 0 K, and includes the dipolar energy. We haven't tested the orbital moments against measurements.", "The remaining notes are on the crystal's structure and ground state.", "r²SCAN can give a metal moments that are too large, or that the real one lacks, and can choose the wrong order."], "values": {"anisotropy_constant_MJ_per_m3": -0.031, "anisotropy_energy_meV_per_magnetic_atom": -0.031, "easy_plane_at_right_angles_to": "c", "direction_is_clear_of_the_k_point_error": true, "orbital_moments_μB": {"spins along c": {"Mn": 0.018}, "spins along a": {"Mn": 0.017}}}, "structure": {"cell": {"a": 6.706, "c": 4.023}, "sites": [["Sc", "3f", 0.4153, 0, 0], ["Mn", "1a", 0, 0, 0], ["Al", "3g", 0.7616, 0, 0.5], ["Ge", "2d", "1/3", "2/3", 0.5]], "relaxed_in": "r²SCAN", "starting_structure": "a calculated one from the Alexandria database"}, "ground_state": {"method": "r²SCAN", "program": "dft", "energy_above_hull_meV_per_atom": 0, "magnetic_order": "antiferromagnetic"}, "notes_on_the_results": {"notes": ["In the calculated order, spins are opposed in all of the Mn–Mn pairs at 4.02 Å. The real crystal's pattern can be another.", "Spin–orbit coupling is added to the collinear state by second variation. In r²SCAN the spin moments within atomic spheres are Sc ±0.10, Mn ±2.88 μB.", "The spins lie in the plane at right angles to c. Along c they cost 0.0307 meV per magnetic atom more, so K = −0.0314 MJ/m³, to within about 0.0055 from the k-points and how they are summed.", "In meV per magnetic atom, the energy along a less that along c is made of −0.0281 from spin–orbit coupling in second variation with smearing, +0.0108 from removing the smearing and −0.0134 from the dipolar fields between the atoms (without a sample's shape). Half the change in each element's spin–orbit energy is Sc −0.0078, Mn −0.0168, Al +0.0077, Ge −0.0106. That splits what two elements cause together equally between them, and would add up to the first part if second order were exact.", "Orbital moments are means over a site's atoms, projected on orthogonalised (Löwdin) atomic orbitals, in second variation, and positive where parallel to the atom's spin.", "The dipolar part is summed over the spin density of the run without spin–orbit coupling. It leaves out each atom's field on itself, taking an atom to be all the points that lie nearest to it. With touching spheres as the atoms, it would be −0.0166 meV per magnetic atom, in place of −0.0134.", "In its projected form, r²SCAN sees the spin density only along the direction that is being tested, so a tilt of the spins away from that direction has no exchange field.", "The finest k-mesh has 1,440 points. The directions' energies are summed on it by tetrahedra, which have no smearing but converge more slowly with the k-mesh. The density, the spin and orbital moments and the elements' shares have a Gaussian smearing of 0.1 eV. The PAW data and the cutoff, of 528 eV, are the defaults of the DFT code."]}, "run_times": {"this_property": ["r²SCAN single point (18 atoms, 180 k-points, spin-polarised): 45 s on 4 vCPUs (Intel Xeon).", "NumPy and SciPy, dipolar sum over the spin density: 10 s on 4 vCPUs (Intel Xeon).", "r²SCAN single point with force-theorem magnetic anisotropy, continued from the converged state (18 atoms, 180 k-points, 1,440-point k-mesh for the non-self-consistent bands, spin-polarised): 7.1 min on 4 vCPUs (Intel Xeon).", "Together these used 32 vCPU-minutes."]}}